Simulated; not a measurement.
{"formula": "VNiPt", "space_group": "Pmmn", "property": "plasma frequency and Fermi velocity", "method": {"name": "r²SCAN", "program": "The DFT code and BoltzTraP2 26.3.1", "known_error": "In our tests on 28 metals, its plasma frequencies missed the measured ones by 13% in the median and were mostly too high, most of all in the magnets Fe and FeSn, at 1.7 and 2.6 times the measured."}, "notes": ["BoltzTraP2 interpolated the bands from 441 irreducible k-points. The sums over the Fermi surface are at 300 K, without spin–orbit coupling. The plasma frequency is Drude's, unscreened. All electrons are taken to have one mean free path λ, which isn't calculated. Correlations that make electrons heavier are left out."], "caution": "The crystal's structure or ground state is in some doubt; see the notes after the results.", "values": {"plasma_frequency_eV": 4.91, "rms_fermi_velocity_1e5_m_per_s": 4.14, "resistivity_times_mean_free_path_1e-16_ohm_m2": 8.84, "lowest_plasma_frequency_eV": 1.94, "highest_plasma_frequency_eV": 6.7, "resistivity_times_mean_free_path_along_best_axis_1e-16_ohm_m2": 4.9, "resistivity_times_mean_free_path_along_worst_axis_1e-16_ohm_m2": 53.3}, "structure": {"origin_choice": 2, "cell": {"a": 2.661, "b": 3.615, "c": 8.046}, "sites": [["V", "2a", 0.25, 0.25, 0.2272], ["Ni", "2a", 0.25, 0.25, 0.9314], ["Pt", "2a", 0.25, 0.25, 0.6076]], "relaxed_in": "r²SCAN", "starting_structure": "a calculated one from the Open Quantum Materials Database"}, "ground_state": {"method": "r²SCAN", "program": "dft", "energy_above_hull_meV_per_atom": 63, "magnetic_order": "none"}, "notes_on_the_results": {"notes": ["The plasma frequency is 6.70 eV along a, 4.86 along b and 1.94 along c, with a root mean square of 4.91. On their own k-mesh, these sums have 0.69 states per eV and atom at the Fermi level.", "The resistivity times λ is 4.90 × 10⁻¹⁶ Ω m² along a, 8.59 along b and 53.3 along c, with a harmonic mean of 8.84.", "The remaining notes are on the crystal's structure and ground state.", "Another structure of this formula, one from OQMD in space group Imm2, lies 36 meV per atom below the crystal."]}, "run_times": {"this_property": ["r²SCAN single point with band energies, 2 runs (6 atoms, 576 k-points): 34 s (bands at 165 k-points) and 43 s (bands at 320 k-points) on 4 vCPUs (Intel Xeon).", "r²SCAN single point with band energies (6 atoms, 576 k-points, bands at 441 k-points): 12 s on 16 vCPUs (AMD EPYC).", "BoltzTraP2, band interpolation and Boltzmann transport, 2 runs (6 atoms, 8 bands): 6 s (165 irreducible k-points) and 6 s (441 irreducible k-points) on 4 vCPUs (AMD EPYC).", "Together these used 9.1 vCPU-minutes."]}}